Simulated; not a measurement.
{"material": "amorphous Hf₀.₇Ti₀.₃O₂ on Si₃Ge", "family": "amorphous insulators on silicon, germanium and other cubic channels", "design": {"channel": "Si3Ge", "host": "Hf", "guest": "Ti", "share": 0.3, "nitrogen": 0}, "what": "one periodic stack of amorphous Hf₀.₇Ti₀.₃O₂ and Si₃Ge(001), with two interfaces", "formula": "Hf26Ti11Ge24O90Si64", "method": "A stack is periodic, with two abrupt interfaces on Si₃Ge(001), and has no native oxide, interlayer, hydrogen or fixed charge. The insulator has just enough extra anions to take the electrons of the faces' cut bonds. The channel is an unstrained, ordered cell of eight atoms, and not a random alloy. The insulator was melted and quenched between the faces by the learned potential PET-MAD, with every mass set to 25 u, under restraints that keep the channel whole, its back bonds free of anions, the anions apart and the film unpolarised. Then r²SCAN relaxed it for up to about eight steps at one k-point, with the channel's inner planes held, and lined up the two sides by the potentials at their atoms. The insulator's edges are medians over 6 cells of the glass alone, which PET-MAD quenched and r²SCAN relaxed. They are from PBE0 with 1/ε∞ of exact exchange, in one snapshot of PET-MAD's zero-point and 300 K vibrations. The channel's edges are HSE06's at r²SCAN's lattice, with the valence edge raised as spin–orbit coupling raises r²SCAN's. The code is our DFT code, but for the channel's lattice and spin–orbit shift and the glass's ε∞, which are VASP's.", "check_against_measurements": {"summary": "This method failed its check, against internal photoemission from one group on 12 channels and photoemission from seven groups on silicon. Between channels, a change in the insulator's conduction edge over the channel's valence edge was 0.68 eV off (root mean square), where 0.5 was allowed and predicting no change gives 0.70. A change of insulator was 0.69 eV off for electrons, against 0.64, and 0.87 for holes, against 0.92. Without silica, both were about twice as far off as predicting no change. Against internal photoemission, the conduction edges of insulators other than silica lay 0.5 eV too low on silicon, on average, and 0.5 eV too high on germanium. Barriers for holes were 0.7 eV too high on average, and Al₂O₃'s and HfO₂'s on silicon 0.9 to 2.3 eV too high. Nine of the alloy channels weren't compared, SiGe among them. The channel's gap, which the barrier for electrons subtracts, is unchecked, as are the density, the permittivity and the bonds.", "properties": {}}, "caveats": ["The potential feels no long-range field, and it sets where the ions near the interface end up, and so the interface's dipole. Melting eight pairs again in r²SCAN moved their mean barriers by up to 0.7 eV, and the standard errors leave that out.", "A stack has a gap if r²SCAN gives it over 0.3 eV at its one k-point. The others are averaged in, and the mean is unsound if they are the majority.", "By our own rule, a cell is partly crystallised if its cations' strongest Bragg peak is over half a perfect crystal's. Glassy ones have 0.15 to 0.4 of it, and some lie between.", "The hybrid's gaps of these glasses can miss those of real films by about 2 eV either way. Silica's is 9.9 eV against a measured 8.9 (Afanas'ev and Stesmans, 2000)."], "against_photoemission": "This very pair wasn't compared. In the check's HfO₂ on Si, the insulator's conduction edge over the channel's valence edge is 0.65 eV below the median of 3 series of measurements (whose values span 0.1 eV), and the barrier for holes is 1.12 eV above the median of 6 series of measurements (whose values span 0.6 eV). In the check's Hf₀.₇Si₀.₃O₂ on Si, the insulator's conduction edge over the channel's valence edge is 0.37 eV below the median of 2 series of measurements (whose values span 0.5 eV), and the barrier for holes is 1.20 eV above the median of 2 series of measurements (whose values span 0.6 eV). In the check's Hf₀.₉Si₀.₁O₂ on Si, the insulator's conduction edge over the channel's valence edge is 0.25 eV below one group's measured value, and the barrier for holes is 0.63 eV above one group's measured value. This design may miss by another amount.", "this_stack": {"electron_barrier_ev": 0.875, "hole_barrier_ev": 3.503, "r2scan_gap_at_one_k_point_ev": 0.406}, "mean_of_all_stacks": {"electron_barrier_ev": 0.998, "hole_barrier_ev": 3.378, "percent_with_a_gap": 80.0}, "partly_crystallised": false, "strongest_bragg_peak_of_the_cations": 0.274, "mean_atom_of_the_channel_faces": {"bonds_to_insulator_anions": 2.062, "bonds_to_insulator_cations": 0.0, "bonds_along_the_face": 0.0, "share_with_under_four_bonds": 0.0}, "largest_force_left_ev_angstrom": 0.082, "quench_ps": 14.1, "structure_from_learned_potential": {"lattice_angstrom": [[10.99, 0.0, 0.0], [0.0, 10.99, 0.0], [0.0, 0.0, 29.716]], "sites_fractional": [["Si", 0.0177, 0.011, 0.4651], ["Si", 0.2234, 0.2148, 0.4637], ["Si", 0.9996, 0.4747, 0.4639], ["Si", 0.2762, 0.7697, 0.4618], ["Si", 0.4618, 0.9893, 0.469], ["Si", 0.7819, 0.2796, 0.4624], ["Si", 0.4903, 0.5147, 0.4615], ["Si", 0.7106, 0.7054, 0.4742], ["Ge", 0.1266, 0.3639, 0.4156], ["Si", 0.3694, 0.1201, 0.416], ["Ge", 0.1217, 0.8694, 0.4182], ["Si", 0.3769, 0.6341, 0.4123], ["Ge", 0.6162, 0.3702, 0.4203], ["Si", 0.8788, 0.1247, 0.4192], ["Ge", 0.6209, 0.8724, 0.4276], ["Si", 0.8755, 0.624, 0.4243], ["Si", 0.9974, 0.2452, 0.3693], ["Ge", 0.2461, 0.9959, 0.3692], ["Si", 0.9937, 0.7453, 0.3726], ["Ge", 0.2502, 0.5001, 0.3699], ["Si", 0.4969, 0.2462, 0.3712], ["Ge", 0.7475, 0.9971, 0.3744], ["Si", 0.5061, 0.7567, 0.3704], ["Ge", 0.7493, 0.5007, 0.3729], ["Si", 0.1236, 0.1264, 0.3236], ["Si", 0.3764, 0.3736, 0.3236], ["Si", 0.1236, 0.6264, 0.3236], ["Si", 0.3764, 0.8736, 0.3236], ["Si", 0.6236, 0.1264, 0.3236], ["Si", 0.8764, 0.3736, 0.3236], ["Si", 0.6236, 0.6264, 0.3236], ["Si", 0.8764, 0.8736, 0.3236], ["Si", 0.9986, 0.0014, 0.2784], ["Si", 0.2514, 0.2486, 0.2784], ["Si", 0.9986, 0.5014, 0.2784], ["Si", 0.2514, 0.7486, 0.2784], ["Si", 0.4986, 0.0014, 0.2784], ["Si", 0.7514, 0.2486, 0.2784], ["Si", 0.4986, 0.5014, 0.2784], ["Si", 0.7514, 0.7486, 0.2784], ["Ge", 0.1236, 0.3736, 0.2322], ["Si", 0.3764, 0.1264, 0.2322], ["Ge", 0.1236, 0.8736, 0.2322], ["Si", 0.3764, 0.6264, 0.2322], ["Ge", 0.6236, 0.3736, 0.2322], ["Si", 0.8764, 0.1264, 0.2322], ["Ge", 0.6236, 0.8736, 0.2322], ["Si", 0.8764, 0.6264, 0.2322], ["Si", 0.9986, 0.2486, 0.1849], ["Ge", 0.2514, 0.0014, 0.1849], ["Si", 0.9986, 0.7486, 0.1849], ["Ge", 0.2514, 0.5014, 0.1849], ["Si", 0.4986, 0.2486, 0.1849], ["Ge", 0.7514, 0.0014, 0.1849], ["Si", 0.4986, 0.7486, 0.1849], ["Ge", 0.7514, 0.5014, 0.1849], ["Si", 0.1236, 0.1264, 0.1387], ["Si", 0.3764, 0.3736, 0.1387], ["Si", 0.1236, 0.6264, 0.1387], ["Si", 0.3764, 0.8736, 0.1387], ["Si", 0.6236, 0.1264, 0.1387], ["Si", 0.8764, 0.3736, 0.1387], ["Si", 0.6236, 0.6264, 0.1387], ["Si", 0.8764, 0.8736, 0.1387], ["Si", 0.0018, 0.0019, 0.0943], ["Si", 0.253, 0.2513, 0.0903], ["Si", 0.0053, 0.5001, 0.0916], ["Si", 0.2508, 0.7487, 0.0923], ["Si", 0.4915, 0.0104, 0.0929], ["Si", 0.7481, 0.2511, 0.093], ["Si", 0.5048, 0.4953, 0.0938], ["Si", 0.7505, 0.7474, 0.0937], ["Ge", 0.1134, 0.3606, 0.0419], ["Si", 0.3876, 0.1406, 0.0399], ["Ge", 0.1278, 0.882, 0.0455], ["Si", 0.377, 0.6159, 0.0506], ["Ge", 0.6309, 0.3775, 0.0429], ["Si", 0.8775, 0.1277, 0.0505], ["Ge", 0.6116, 0.8728, 0.0528], ["Si", 0.8885, 0.6369, 0.0472], ["Si", 0.9717, 0.2379, 0.993], ["Ge", 0.2262, 0.0388, 0.996], ["Si", 0.9808, 0.7867, 0.9995], ["Ge", 0.2701, 0.4776, 0.9991], ["Si", 0.4994, 0.2807, 0.9889], ["Ge", 0.76, 0.9818, 0.01], ["Si", 0.494, 0.7444, 0.0071], ["Ge", 0.7922, 0.4884, 1.0], ["O", 0.2366, 0.6938, 0.5062], ["O", 0.7386, 0.2397, 0.5125], ["O", 0.3856, 0.3708, 0.9805], ["O", 0.6753, 0.9009, 0.7867], ["O", 0.8474, 0.4273, 0.8103], ["O", 0.2836, 0.826, 0.8761], ["Ti", 0.9819, 0.4472, 0.6112], ["Hf", 0.3634, 0.6888, 0.9145], ["O", 0.7032, 0.334, 0.6424], ["O", 0.8853, 0.3823, 0.4741], ["O", 0.5679, 0.266, 0.9391], ["O", 0.7032, 0.5662, 0.8593], ["Hf", 0.948, 0.8207, 0.7642], ["Ti", 0.3941, 0.3944, 0.7991], ["O", 0.4591, 0.3949, 0.7399], ["O", 0.923, 0.9112, 0.6091], ["O", 0.5126, 0.0306, 0.8745], ["Hf", 0.3093, 0.907, 0.6016], ["O", 0.613, 0.6856, 0.9825], ["O", 0.509, 0.728, 0.6867], ["O", 0.161, 0.8646, 0.5692], ["O", 0.8332, 0.6717, 0.7684], ["O", 0.983, 0.1903, 0.845], ["O", 0.3862, 0.7853, 0.972], ["O", 0.0913, 0.1338, 0.9817], ["O", 0.3483, 0.5962, 0.5917], ["O", 0.1086, 0.1468, 0.7728], ["O", 0.3847, 0.3759, 0.867], ["O", 0.5767, 0.6447, 0.7603], ["O", 0.3446, 0.5586, 0.7852], ["Ti", 0.0418, 0.306, 0.7999], ["Hf", 0.4273, 0.58, 0.7229], ["Hf", 0.7412, 0.1679, 0.9169], ["Hf", 0.336, 0.0004, 0.8732], ["O", 0.811, 0.8457, 0.7127], ["Hf", 0.2935, 0.2091, 0.6602], ["O", 0.8485, 0.4307, 0.5703], ["O", 0.2545, 0.5453, 0.9432], ["Hf", 0.1811, 0.7679, 0.7081], ["O", 0.0042, 0.7028, 0.7057], ["O", 0.2295, 0.146, 0.8593], ["Ti", 0.0001, 0.8445, 0.5601], ["O", 0.7541, 0.8168, 0.895], ["Hf", 0.7168, 0.5379, 0.7866], ["O", 0.9566, 0.3347, 0.6512], ["O", 0.1319, 0.1246, 0.6706], ["Hf", 0.7859, 0.617, 0.5804], ["O", 0.2189, 0.3351, 0.801], ["Hf", 0.5655, 0.4088, 0.8825], ["O", 0.2571, 0.8685, 0.6611], ["O", 0.9047, 0.5705, 0.6389], ["Ti", 0.9123, 0.0354, 0.8358], ["Hf", 0.2149, 0.435, 0.8838], ["O", 0.4838, 0.2446, 0.6675], ["Ti", 0.043, 0.0889, 0.718], ["O", 0.8967, 0.3691, 0.9878], ["Hf", 0.8746, 0.4726, 0.8738], ["O", 0.7669, 0.4893, 0.7178], ["O", 0.6025, 0.6029, 0.4772], ["Hf", 0.5268, 0.83, 0.7495], ["O", 0.3004, 0.9892, 0.8048], ["O", 0.3981, 0.4813, 0.5029], ["O", 0.547, 0.0127, 0.7301], ["O", 0.087, 0.4918, 0.5074], ["Hf", 0.8252, 0.3195, 0.6998], ["O", 0.4329, 0.2173, 0.7965], ["O", 0.3333, 0.093, 0.6017], ["Ti", 0.2731, 0.1448, 0.7895], ["Hf", 0.5082, 0.2026, 0.7327], ["O", 0.963, 0.3061, 0.7458], ["Hf", 0.9385, 0.8059, 0.8971], ["O", 0.1205, 0.1139, 0.4796], ["O", 0.8266, 0.1572, 0.5907], ["O", 0.8858, 0.1111, 0.6894], ["O", 0.7136, 0.7011, 0.6349], ["O", 0.3466, 0.7656, 0.7445], ["Hf", 0.25, 0.5384, 0.5363], ["O", 0.0007, 0.9895, 0.8911], ["O", 0.4626, 0.5026, 0.6593], ["Ti", 0.2803, 0.4881, 0.6383], ["O", 0.1409, 0.3171, 0.9251], ["Hf", 0.7381, 0.0148, 0.7272], ["O", 0.739, 0.3338, 0.8877], ["O", 0.698, 0.208, 0.7324], ["O", 0.5249, 0.7759, 0.8944], ["O", 0.8925, 0.0193, 0.7721], ["O", 0.9545, 0.6885, 0.5638], ["Ti", 0.8389, 0.037, 0.6326], ["Hf", 0.2892, 0.7345, 0.8116], ["O", 0.7804, 0.5351, 0.9419], ["O", 0.7606, 0.0536, 0.8625], ["O", 0.0708, 0.9262, 0.7229], ["O", 0.9375, 0.8596, 0.8303], ["O", 0.1465, 0.4802, 0.5969], ["Hf", 0.5199, 0.6695, 0.6225], ["O", 0.0502, 0.4227, 0.8514], ["Hf", 0.097, 0.1472, 0.9085], ["O", 0.1301, 0.7565, 0.7797], ["O", 0.5723, 0.2758, 0.5734], ["O", 0.3599, 0.3377, 0.6036], ["O", 0.7011, 0.0032, 0.6581], ["O", 0.2844, 0.2599, 0.5112], ["Ti", 0.5485, 0.3743, 0.6266], ["O", 0.6128, 0.5238, 0.5915], ["O", 0.366, 0.8784, 0.481], ["O", 0.5652, 0.4248, 0.8155], ["Hf", 0.8286, 0.664, 0.6927], ["O", 0.738, 0.7215, 0.5275], ["O", 0.6896, 0.0566, 0.9646], ["Ti", 0.7475, 0.2857, 0.5707], ["O", 0.9432, 0.6377, 0.8774], ["O", 0.468, 0.8218, 0.8139], ["Hf", 0.6617, 0.6667, 0.9181], ["O", 0.461, 0.8185, 0.5932], ["O", 0.8684, 0.8771, 0.9826], ["Hf", 0.6155, 0.8979, 0.852], ["O", 0.9662, 0.9367, 0.5084], ["O", 0.505, 0.5549, 0.9146], ["O", 0.2485, 0.0346, 0.935], ["O", 0.4728, 0.069, 0.5155], ["O", 0.3263, 0.1506, 0.7251], ["O", 0.0395, 0.7521, 0.9515], ["O", 0.2614, 0.6072, 0.6851], ["Hf", 0.4082, 0.2038, 0.5547], ["O", 0.9125, 0.1888, 0.9404], ["O", 0.2303, 0.3684, 0.6761], ["O", 0.2657, 0.6081, 0.8622]]}, "structure_after_r2scan": {"lattice_angstrom": [[10.99, 0.0, 0.0], [0.0, 10.99, 0.0], [0.0, 0.0, 29.716]], "sites_fractional": [["Si", 0.0161, 0.014, 0.4631], ["Si", 0.2223, 0.2165, 0.4622], ["Si", 0.9968, 0.4773, 0.4622], ["Si", 0.276, 0.7702, 0.4601], ["Si", 0.4601, 0.9909, 0.467], ["Si", 0.7803, 0.2821, 0.4608], ["Si", 0.4907, 0.5173, 0.4592], ["Si", 0.7103, 0.7075, 0.4721], ["Ge", 0.1258, 0.3663, 0.4153], ["Si", 0.3687, 0.1225, 0.4154], ["Ge", 0.1198, 0.8697, 0.418], ["Si", 0.376, 0.6355, 0.4111], ["Ge", 0.6141, 0.3703, 0.4196], ["Si", 0.8772, 0.1273, 0.4184], ["Ge", 0.6206, 0.8748, 0.4278], ["Si", 0.8743, 0.6271, 0.424], ["Si", 0.998, 0.2458, 0.3687], ["Ge", 0.2461, 0.996, 0.3689], ["Si", 0.9934, 0.7455, 0.3718], ["Ge", 0.2502, 0.5001, 0.3691], ["Si", 0.4967, 0.2461, 0.3702], ["Ge", 0.7475, 0.9979, 0.3737], ["Si", 0.5063, 0.7576, 0.3698], ["Ge", 0.7497, 0.5013, 0.3725], ["Si", 0.1236, 0.1264, 0.3236], ["Si", 0.3764, 0.3736, 0.3236], ["Si", 0.1236, 0.6264, 0.3236], ["Si", 0.3764, 0.8736, 0.3236], ["Si", 0.6236, 0.1264, 0.3236], ["Si", 0.8764, 0.3736, 0.3236], ["Si", 0.6236, 0.6264, 0.3236], ["Si", 0.8764, 0.8736, 0.3236], ["Si", 0.9986, 0.0014, 0.2784], ["Si", 0.2514, 0.2486, 0.2784], ["Si", 0.9986, 0.5014, 0.2784], ["Si", 0.2514, 0.7486, 0.2784], ["Si", 0.4986, 0.0014, 0.2784], ["Si", 0.7514, 0.2486, 0.2784], ["Si", 0.4986, 0.5014, 0.2784], ["Si", 0.7514, 0.7486, 0.2784], ["Ge", 0.1236, 0.3736, 0.2322], ["Si", 0.3764, 0.1264, 0.2322], ["Ge", 0.1236, 0.8736, 0.2322], ["Si", 0.3764, 0.6264, 0.2322], ["Ge", 0.6236, 0.3736, 0.2322], ["Si", 0.8764, 0.1264, 0.2322], ["Ge", 0.6236, 0.8736, 0.2322], ["Si", 0.8764, 0.6264, 0.2322], ["Si", 0.9986, 0.2486, 0.1849], ["Ge", 0.2514, 0.0014, 0.1849], ["Si", 0.9986, 0.7486, 0.1849], ["Ge", 0.2514, 0.5014, 0.1849], ["Si", 0.4986, 0.2486, 0.1849], ["Ge", 0.7514, 0.0014, 0.1849], ["Si", 0.4986, 0.7486, 0.1849], ["Ge", 0.7514, 0.5014, 0.1849], ["Si", 0.1236, 0.1264, 0.1387], ["Si", 0.3764, 0.3736, 0.1387], ["Si", 0.1236, 0.6264, 0.1387], ["Si", 0.3764, 0.8736, 0.1387], ["Si", 0.6236, 0.1264, 0.1387], ["Si", 0.8764, 0.3736, 0.1387], ["Si", 0.6236, 0.6264, 0.1387], ["Si", 0.8764, 0.8736, 0.1387], ["Si", 0.0025, 0.001, 0.094], ["Si", 0.2532, 0.2514, 0.09], ["Si", 0.0048, 0.4998, 0.0913], ["Si", 0.2504, 0.7481, 0.0922], ["Si", 0.4936, 0.0089, 0.0928], ["Si", 0.7484, 0.2493, 0.0928], ["Si", 0.5042, 0.4954, 0.0937], ["Si", 0.7499, 0.7471, 0.0934], ["Ge", 0.1139, 0.3614, 0.0412], ["Si", 0.3876, 0.1378, 0.0397], ["Ge", 0.1267, 0.8792, 0.0445], ["Si", 0.3749, 0.6141, 0.05], ["Ge", 0.6298, 0.376, 0.0426], ["Si", 0.8759, 0.124, 0.0498], ["Ge", 0.6115, 0.8716, 0.0514], ["Si", 0.886, 0.6346, 0.0461], ["Si", 0.9719, 0.2384, 0.9942], ["Ge", 0.2261, 0.0368, 0.9972], ["Si", 0.9809, 0.7819, 0.9987], ["Ge", 0.271, 0.4751, 0.9984], ["Si", 0.4972, 0.2792, 0.9896], ["Ge", 0.761, 0.9776, 0.0082], ["Si", 0.4911, 0.7429, 0.0069], ["Ge", 0.7899, 0.4849, 0.9997], ["O", 0.2383, 0.6927, 0.5046], ["O", 0.7356, 0.2435, 0.5113], ["O", 0.3835, 0.3676, 0.9784], ["O", 0.6695, 0.9019, 0.7859], ["O", 0.8462, 0.4297, 0.8098], ["O", 0.2767, 0.8215, 0.8749], ["Ti", 0.977, 0.4493, 0.6111], ["Hf", 0.3576, 0.6849, 0.9145], ["O", 0.6987, 0.3364, 0.642], ["O", 0.8825, 0.3851, 0.4729], ["O", 0.5693, 0.2648, 0.94], ["O", 0.6977, 0.5646, 0.8588], ["Hf", 0.9445, 0.8197, 0.7648], ["Ti", 0.3934, 0.3939, 0.799], ["O", 0.4564, 0.3941, 0.7393], ["O", 0.9223, 0.9196, 0.6074], ["O", 0.5065, 0.0275, 0.8731], ["Hf", 0.3033, 0.9072, 0.6002], ["O", 0.6097, 0.685, 0.9818], ["O", 0.5002, 0.7288, 0.6852], ["O", 0.1584, 0.8688, 0.5656], ["O", 0.828, 0.6732, 0.7684], ["O", 0.979, 0.1903, 0.8433], ["O", 0.3849, 0.7839, 0.9709], ["O", 0.0921, 0.1336, 0.9819], ["O", 0.3443, 0.5946, 0.5905], ["O", 0.1082, 0.1529, 0.7709], ["O", 0.3861, 0.3738, 0.8662], ["O", 0.5747, 0.6444, 0.7578], ["O", 0.3413, 0.5567, 0.7838], ["Ti", 0.0335, 0.3093, 0.8008], ["Hf", 0.4224, 0.579, 0.7217], ["Hf", 0.7417, 0.1688, 0.9172], ["Hf", 0.3313, 0.9952, 0.8734], ["O", 0.8075, 0.846, 0.7121], ["Hf", 0.2906, 0.2073, 0.6598], ["O", 0.8454, 0.4348, 0.5694], ["O", 0.2514, 0.5396, 0.9419], ["Hf", 0.1758, 0.7656, 0.7075], ["O", 0.9988, 0.7021, 0.7054], ["O", 0.2259, 0.1409, 0.8587], ["Ti", 0.9963, 0.8504, 0.5582], ["O", 0.7474, 0.8172, 0.8942], ["Hf", 0.7136, 0.5384, 0.7868], ["O", 0.9523, 0.3369, 0.651], ["O", 0.1275, 0.1247, 0.67], ["Hf", 0.7821, 0.6211, 0.5794], ["O", 0.2152, 0.3377, 0.805], ["Hf", 0.5642, 0.4086, 0.8826], ["O", 0.2476, 0.8647, 0.659], ["O", 0.9014, 0.5749, 0.6378], ["Ti", 0.907, 0.0351, 0.8356], ["Hf", 0.213, 0.4296, 0.8814], ["O", 0.4806, 0.2449, 0.6666], ["Ti", 0.0406, 0.0882, 0.7178], ["O", 0.8956, 0.3682, 0.9849], ["Hf", 0.8695, 0.4741, 0.8744], ["O", 0.764, 0.4887, 0.7181], ["O", 0.6041, 0.6029, 0.4752], ["Hf", 0.521, 0.8293, 0.7486], ["O", 0.2976, 0.9874, 0.8043], ["O", 0.3983, 0.4817, 0.5006], ["O", 0.5436, 0.0116, 0.7281], ["O", 0.0841, 0.4943, 0.5059], ["Hf", 0.8205, 0.3195, 0.6998], ["O", 0.4275, 0.2168, 0.7956], ["O", 0.33, 0.0923, 0.601], ["Ti", 0.269, 0.1437, 0.7913], ["Hf", 0.5031, 0.2012, 0.7318], ["O", 0.9545, 0.3061, 0.7463], ["Hf", 0.9321, 0.8092, 0.8991], ["O", 0.1202, 0.1147, 0.4781], ["O", 0.8239, 0.1635, 0.5902], ["O", 0.8835, 0.1115, 0.689], ["O", 0.7087, 0.7021, 0.6343], ["O", 0.3406, 0.7641, 0.7438], ["Hf", 0.2492, 0.5369, 0.5339], ["O", 0.9971, 0.9899, 0.8903], ["O", 0.4589, 0.5029, 0.6583], ["Ti", 0.2752, 0.4865, 0.6367], ["O", 0.1393, 0.3137, 0.923], ["Hf", 0.734, 0.0144, 0.7262], ["O", 0.7371, 0.3316, 0.8856], ["O", 0.6935, 0.2073, 0.7313], ["O", 0.519, 0.7728, 0.8926], ["O", 0.8888, 0.018, 0.7719], ["O", 0.9498, 0.6952, 0.5628], ["Ti", 0.8366, 0.0425, 0.6319], ["Hf", 0.2847, 0.7313, 0.8111], ["O", 0.7709, 0.53, 0.9411], ["O", 0.7567, 0.055, 0.8623], ["O", 0.0675, 0.9257, 0.7227], ["O", 0.9336, 0.8594, 0.8309], ["O", 0.1411, 0.4804, 0.596], ["Hf", 0.5143, 0.6699, 0.6214], ["O", 0.0436, 0.4252, 0.8516], ["Hf", 0.0959, 0.1433, 0.9103], ["O", 0.1252, 0.7538, 0.7793], ["O", 0.5686, 0.276, 0.5725], ["O", 0.3568, 0.3385, 0.6026], ["O", 0.6988, 0.0048, 0.657], ["O", 0.2808, 0.2623, 0.5106], ["Ti", 0.5439, 0.3744, 0.6257], ["O", 0.6092, 0.5244, 0.5906], ["O", 0.3638, 0.8805, 0.479], ["O", 0.5628, 0.4242, 0.8148], ["Hf", 0.8235, 0.6648, 0.6925], ["O", 0.7354, 0.7227, 0.526], ["O", 0.6907, 0.0515, 0.9624], ["Ti", 0.7429, 0.2901, 0.5693], ["O", 0.9308, 0.641, 0.8782], ["O", 0.4637, 0.8178, 0.8127], ["Hf", 0.6567, 0.667, 0.918], ["O", 0.4539, 0.8178, 0.5918], ["O", 0.8684, 0.8715, 0.979], ["Hf", 0.6101, 0.8955, 0.8515], ["O", 0.9614, 0.9411, 0.5065], ["O", 0.5012, 0.5541, 0.9141], ["O", 0.2461, 0.031, 0.9353], ["O", 0.4706, 0.0712, 0.5138], ["O", 0.3239, 0.1488, 0.7239], ["O", 0.0407, 0.7487, 0.9505], ["O", 0.2559, 0.6055, 0.6842], ["Hf", 0.4044, 0.2033, 0.5535], ["O", 0.9137, 0.1865, 0.9405], ["O", 0.2272, 0.3666, 0.675], ["O", 0.2644, 0.6031, 0.861]]}, "definitions": "The barrier for holes is the channel's valence edge less the insulator's, and that for electrons is the insulator's conduction edge less the channel's. By our own rule, the glass's valence edge passes over one filled level for every 20 anions, which in oxides usually puts it 0.2 to 0.7 eV under the highest, and with nitrogen can put it further. Its conduction edge passes over up to as many empty levels that are spread over fewer than ten atoms.", "run_times": ["r²SCAN and HSE06 on the channel's crystal in our DFT code (8 atoms): 120 s on 16 vCPUs (Intel Xeon).", "melt, quench and vibrations of the glass with PET-MAD, 6 runs (99 atoms): 1,071 to 1,687 s each on 4 vCPUs (AMD EPYC, Intel Xeon).", "r²SCAN relaxation of the glass in our DFT code, 6 runs (99 atoms): 210 to 593 s each on 16 vCPUs (AMD EPYC).", "levels of the glass in our DFT code, once with HSE06 and twice with dielectric-dependent PBE0, 6 runs (99 atoms): 359 to 707 s each on 16 vCPUs (AMD EPYC, Intel Xeon).", "melt and quench of the insulator on the channel with PET-MAD, 10 runs (215 atoms): 552 to 2,892 s each on 16 vCPUs (AMD EPYC, Intel Xeon).", "r²SCAN relaxation of the stack in our DFT code, 10 runs (215 atoms): 190 to 513 s each on 16 vCPUs (AMD EPYC, Intel Xeon)."]}